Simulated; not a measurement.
{"formula": "Ga2SiSe", "space_group": "I-42d", "property": "Seebeck coefficient against doping and temperature", "of": {"carriers": "electrons"}, "method": {"name": "Boltzmann equation at a constant relaxation time, on HSE06's bands with spin–orbit coupling, as our own script fitted them to its levels and r²SCAN's", "program": "The DFT code and BoltzTraP2 26.3.1", "known_error": "In our only tests with gaps over 1 eV in r²SCAN, on three oxides and TiCoSb, whose gaps reach 2.2 eV, it fell short of all 14 measured coefficients, typically by a third."}, "notes": ["BoltzTraP2 interpolated the bands from 397 k-points that symmetry leaves distinct, and misses further points near the edges by about 1 meV.", "Each mass is that of one parabolic band with as many electrons and the same conductivity or Seebeck coefficient.", "The values without an axis are for grains of all orientations side by side.", "While one sign of carrier conducts, the coefficient depends on how the relaxation time changes with energy, and not on its length. The second set of values has scattering in proportion to the density of states, which in doped crystals missed measurements by more, nearly always falling short, and sometimes had the wrong sign.", "Doping only moves the Fermi level in the static crystal's bands, which is crude at 10²¹ per cm³. Phonon drag and polarons are left out, and whether the crystal can be so doped or so heated isn't calculated.", "The remaining notes are on the crystal's structure and ground state.", "The gap in r²SCAN is typically 20 to 30% too narrow, by our tests."], "caution": "Some of these results are doubtful; see the notes after them.", "values": {"net_doping_per_cm3": [1e+18, 1e+19, 1e+20, 1e+21], "seebeck_coefficient_microvolt_per_K": {"300 K": [-462, -272, -123, -46], "600 K": [-589, -393, -213, -89], "900 K": [-664, -466, -277, -125]}, "seebeck_coefficient_with_scattering_by_density_of_states_microvolt_per_K": {"300 K": [-362, -182, -52, -12], "600 K": [-484, -290, -122, -31], "900 K": [-558, -361, -178, -53]}, "seebeck_coefficient_by_axis_microvolt_per_K": {"a": {"300 K": [-464, -274, -123, -48], "600 K": [-590, -394, -214, -91], "900 K": [-666, -469, -279, -128]}, "c": {"300 K": [-459, -270, -124, -43], "600 K": [-586, -390, -211, -84], "900 K": [-659, -462, -272, -118]}}, "conductivity_over_relaxation_time_1e18_per_ohm_m_s": {"300 K": [0.11, 1.1, 11, 81], "600 K": [0.1, 1.0, 9.6, 78], "900 K": [0.09, 0.9, 8.7, 74]}, "conductivity_over_relaxation_time_by_axis_1e18_per_ohm_m_s": {"a": {"300 K": [0.11, 1.1, 10, 80], "600 K": [0.098, 0.98, 9.4, 78], "900 K": [0.089, 0.88, 8.6, 74]}, "c": {"300 K": [0.12, 1.2, 11, 82], "600 K": [0.11, 1.1, 10, 79], "900 K": [0.093, 0.93, 9.0, 74]}}, "undoped_seebeck_coefficient_microvolt_per_K": {"900 K": -364}, "undoped_seebeck_coefficient_with_scattering_by_density_of_states_microvolt_per_K": {"900 K": -552}, "undoped_seebeck_coefficient_by_axis_microvolt_per_K": {"a": {"900 K": -334}, "c": {"900 K": -424}}, "undoped_conductivity_over_relaxation_time_1e18_per_ohm_m_s": {"900 K": 0.00035}, "undoped_conductivity_over_relaxation_time_by_axis_1e18_per_ohm_m_s": {"a": {"900 K": 0.00035}, "c": {"900 K": 0.00035}}, "undoped_carriers_of_each_sign_per_cm3": {"900 K": 2600000000000000.0}, "fermi_level_above_the_conduction_band_bottom_eV": {"300 K": [-0.06, 0.01, 0.1, 0.3], "600 K": [-0.2, -0.08, 0.06, 0.29], "900 K": [-0.37, -0.19, 0.0, 0.26]}, "conductivity_mass_in_electron_masses": {"300 K": [0.25, 0.25, 0.27, 0.35], "600 K": [0.28, 0.28, 0.29, 0.36], "900 K": [0.31, 0.31, 0.32, 0.38]}, "seebeck_mass_in_electron_masses": {"300 K": [0.79, 0.82, 1.0, 1.6], "600 K": [1.0, 1.1, 1.2, 1.6], "900 K": [1.2, 1.3, 1.3, 1.6]}, "highest_power_factor_over_relaxation_time_1e10_W_per_m_K2_s": {"300 K": 17, "600 K": 61, "900 K": 120}, "doping_at_that_power_factor_per_cm3": {"300 K": 2e+20, "600 K": 1e+21, "900 K": 1e+21}, "seebeck_coefficient_at_that_power_factor_microvolt_per_K": {"300 K": -86, "600 K": -90, "900 K": -125}, "with_a_coefficient_of_at_least_100_microvolt_per_K": {"highest_power_factor_over_relaxation_time_1e10_W_per_m_K2_s": {"300 K": 17, "600 K": 61}, "doping_at_that_power_factor_per_cm3": {"300 K": 2e+20, "600 K": 7e+20}, "seebeck_coefficient_at_that_power_factor_microvolt_per_K": {"300 K": -101, "600 K": -101}}, "gap_of_these_bands_eV": 1.69}, "structure": {"cell": {"a": 5.679, "c": 11.481}, "sites": [["Ga", "8d", 0.2233, 0.25, 0.125], ["Si", "4a", 0, 0, 0], ["Se", "4b", 0, 0, 0.5]], "relaxed_in": "r²SCAN", "starting_structure": "a calculated one from the Alexandria database"}, "ground_state": {"method": "r²SCAN", "program": "dft", "energy_above_hull_meV_per_atom": 37, "magnetic_order": "none"}, "notes_on_the_results": {"notes": ["The bands are r²SCAN's, corrected by a fit to HSE06's own levels at 53 k-points. Near the edges the fit misses a point that is left out of it by about 3 meV, on average.", "The bands have a gap of 1.69 eV, against a gap of 1.31 eV in r²SCAN with spin–orbit coupling.", "Within 0.3 eV of their bottom, the conduction bands have minima at the zone-boundary point k = (0.5, 0.5, 0) (2 valleys), at the zone-boundary point k = (0.5, 0.5, 0) (2 valleys, 0.03 eV higher), at a point near k = (0, 0, 0.92) (one valley, 0.09 eV higher) and at Γ (one valley, 0.12 eV higher). Here k is in the reciprocal axes of the conventional cell. Valleys with a barrier of under 15 meV between them count as one.", "The undoped values hang on the gap, and the coefficient above all on the assumption that electrons and holes have the same relaxation time. At 900 K they hold only for a perfect crystal, since a real one's defects can outnumber so few carriers. At 900 K the coefficient can be tens of μV/K off, since the sums count no state over 18 kT from the Fermi level. At 300 and 600 K the gap is too wide for the sums to give them.", "The highest power factor is sought among the dopings of 10¹⁷ to 10²¹ per cm³ that give the coefficient the carriers' own sign, and leave the Fermi level within 0.5 eV of the gap. At 900 K it is still rising at one of those limits. At 300 and 600 K its coefficient is under 100 μV/K in size, so the carriers' own conduction of heat would leave a poor thermoelectric."]}, "run_times": {"this_property": ["r²SCAN+SOC single point with band energies, 6 runs (8 atoms, 75 k-points): from 10 s (bands at 27 k-points) to 32 s (bands at 126 k-points) on 16 vCPUs (AMD EPYC), summing to 1.9 min.", "r²SCAN+SOC single point with band energies, 2 runs (8 atoms, 75 k-points): 22 s (bands at 5 k-points) and 22 s (bands at 3 k-points) on 4 vCPUs (AMD EPYC).", "Gaussian-process model of a hybrid's correction to the bands, 3 runs: 2 to 3 s each on 4 vCPUs (Intel Xeon), summing to 7 s.", "HSE06+SOC single point with band energies, 2 runs (8 atoms, 16 k-points, light settings): 96 s (bands at 20 k-points) and 2.1 min (bands at 28 k-points) on 16 vCPUs (AMD EPYC).", "BoltzTraP2, band interpolation and Boltzmann transport (8 atoms, 20 bands, 397 irreducible k-points): 13 s on 4 vCPUs (Intel Xeon).", "BoltzTraP2, band interpolation and search for valleys (8 atoms, 20 bands, 397 irreducible k-points): 13 s on 4 vCPUs (Intel Xeon).", "Together these used 95 vCPU-minutes."]}}